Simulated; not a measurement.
{"formula": "K2RaTa2O7", "space_group": "I4/mmm", "property": "relaxed structure and formation energy", "method": {"name": "r²SCAN", "program": "dft", "known_error": "On oxides and halides in our tests, it missed measured formation enthalpies by 0.07 eV per atom and volumes by 1% on average."}, "notes": ["A learned potential took the relaxation's first steps, and DFT finished it. No distortion of lower symmetry was looked for, except any that an order of spins or orbitals brings, so the crystal may be unstable against one.", "The values with spin–orbit coupling rest on a further run, with no atom moved. All the others leave it out.", "The hull is built from a list of measured and predicted phases of these elements, in the same method. Most of those were relaxed by a learned potential and then loosely by DFT, which in a few left the potential's cell as it was.", "In our tests the cohesive energies of 22 transition metals missed by 0.4 eV per atom on average, and a compound carries its elements' errors in proportion.", "A label such as O1 counts that element's sites, in the structure's order.", "The formation energy is relative to bcc K, bcc Ra, bcc Ta and O₂ molecules.", "Our list of phases has no other structure of this formula, so none was compared.", "Nearly all the compounds of Ra from which the hull is built are copies of like elements' compounds, so a missing competing phase is likelier than usual.", "Radium has no stable isotope, so this crystal is radioactive.", "The gap in r²SCAN is typically 20 to 30% too narrow, by our tests.", "With spin–orbit coupling a gap in r²SCAN is usually too narrow, so it needn't be nearer the real one than the gap without."], "values": {"formation_energy_eV_per_atom": -2.937, "energy_above_hull_meV_per_atom": 0, "cohesive_energy_eV_per_atom": 6.18, "band_gap_eV": 2.43, "gap_is_direct": false, "least_direct_gap_eV": 2.72, "density_g_per_cm3": 7.2, "volume_Å3_per_atom": 14.96, "magnetic_order": "none", "formation_energy_with_spin_orbit_eV_per_atom": -2.934, "band_gap_with_spin_orbit_eV": 2.26, "least_direct_gap_with_spin_orbit_eV": 2.52, "dimensions_of_bonding": 3, "is_polar": false, "nearest_neighbours_Å": {"Ta–O": 1.83, "K–O": 2.72, "Ra–O": 2.85}, "neighbours": {"K": "9 O (1 at 2.72, 4 at 2.86 and 4 at 2.98 Å)", "Ra": "12 O (4 at 2.85 and 8 at 2.89 Å) [RaO₁₂ cuboctahedron]", "Ta": "6 O (1 at 1.83, 4 at 2.02 and 1 at 2.22 Å) [TaO₆ octahedron, uneven bonds, angles 86 to 94°]", "O1": "2 Ta at 2.22 Å (180° apart) and 4 Ra at 2.85 Å", "O2": "1 Ta at 1.83 Å and 5 K (1 at 2.72 and 4 at 2.86 Å)", "O3": "2 Ta at 2.02 Å (172° apart), 2 Ra at 2.89 Å and 2 K at 2.98 Å"}, "shortest_distances_of_other_pairs_Å": {"K–Ta": 3.51, "Ra–Ta": 3.62, "K–K": 3.8}, "lowest_mixture_of_other_formulas": [{"formula": "Ra5Ta4O15", "space_group": "P-3m1", "share_of_atoms": 0.4, "formation_energy_eV_per_atom": -3.222, "structure_is_by_analogy": true}, {"formula": "KTaO3", "space_group": "Pm-3m", "share_of_atoms": 0.333, "formation_energy_eV_per_atom": -2.928, "structure_is_from": "the Materials Project"}, {"formula": "K3TaO4", "space_group": "P-1", "share_of_atoms": 0.267, "formation_energy_eV_per_atom": -2.459, "structure_is_by_analogy": true}], "energy_above_that_mixture_meV_per_atom": -17}, "structure": {"cell": {"a": 4.031, "c": 22.099}, "sites": [["K", "4e", 0, 0, 0.1932], ["Ra", "2a", 0, 0, 0], ["Ta", "4e", 0, 0, 0.3993], ["O", "2b", 0, 0, 0.5], ["O", "4e", 0, 0, 0.3163], ["O", "8g", 0, 0.5, 0.094]], "relaxed_in": "r²SCAN", "before_relaxation": {"source": "a guess, made by putting other elements into another crystal's structure, with its cell estimated from like compounds, by learned potentials and a fit to DFT's volumes", "space_group": "I4/mmm", "cell": {"a": 4.031, "c": 22.113}, "sites": [["K", "4e", 0, 0, 0.1936], ["Ra", "2a", 0, 0, 0], ["Ta", "4e", 0, 0, 0.3987], ["O", "2b", 0, 0, 0.5], ["O", "4e", 0, 0, 0.3159], ["O", "8g", 0, 0.5, 0.0938]]}}, "notes_on_the_results": {"notes": ["Through its 12 O, Ra shares faces with 4 Ra and 8 Ta, and corners with 4 Ra. Through its 6 O, Ta shares faces with 4 Ra, and corners with 5 Ta (Ta–O–Ta 172 to 180°). That count leaves out K.", "The relaxed crystal is itself among the listed phases, one built by analogy with a form of K₂BaTa₂O₇.", "No moments survive from a start with parallel spins.", "The band gap is indirect, from the zone-boundary point k = (0.5, 0.5, 0) to Γ. The least direct gap lies at Γ. Here k is in the reciprocal axes of the conventional cell."]}, "run_times": {"relaxation_and_ground_state": ["The learned potential PET-MAD, first guess at the structure, which DFT may not use (12 atoms): 11 s on 4 vCPUs (AMD EPYC).", "r²SCAN single point, 3 runs (12 atoms): from 9 s (49 k-points) to 27 s (49 k-points, spin-polarised) on 4 vCPUs (Intel Xeon), summing to 55 s.", "r²SCAN relaxation (12 atoms, 49 k-points, 6 steps): 46 s on 4 vCPUs (Intel Xeon).", "r²SCAN single point with band energies, 2 runs (12 atoms, 49 k-points): 13 s (bands at 13 k-points) and 14 s (bands at 52 k-points) on 4 vCPUs (Intel Xeon).", "r²SCAN+SOC single point with band energies (12 atoms, 49 k-points, bands at 9 k-points): 77 s on 4 vCPUs (Intel Xeon).", "r²SCAN+SOC single point with band energies (12 atoms, 49 k-points, with a search for the band edges over many further k-points): 67 s on 16 vCPUs (Intel Xeon).", "Together these used 32 vCPU-minutes."]}}